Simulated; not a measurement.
{"formula": "LiYO2", "space_group": "P2_1/c", "property": "phonon spectrum", "method": {"name": "harmonic phonons by finite displacements in r²SCAN", "program": "The DFT code for the forces and phonopy 4.13 for the interpolation, with our own scripts for the force constants and sums", "known_error": "In our tests of r²SCAN on insulators without moments, the highest optical frequency at Γ, without any longitudinal shift, was typically 1.3% from the measured one (91 crystals) and the entropy at 298 K 1.2% (62), with nine in ten within about 6 and 4%, but one soft polar mode was 30% too low."}, "notes": ["The force constants are from frozen waves at 8 distinct wavevectors, on a superlattice that is at least 12 Å across.", "The LO–TO splitting is from Born charges and ε∞ found by perturbation theory with r²SCAN.", "The optical frequencies at Γ are without the shift of the longitudinal modes.", "The sums over the modes are given whether or not the crystal survives to each temperature, and leave out anharmonicity and thermal expansion.", "An instability between the calculated wavevectors could be missed, as could a weak one to a uniform strain.", "The Debye temperature is that of a Debye spectrum with the same mean frequency, and can lie far from the usual one, which rests on the sound waves.", "The dispersion's lines are in the reciprocal axes of the conventional cell, and run from Γ up to the wave that doubles the primitive cell. A point with * is interpolated, which is least sure for the lowest branches, and can make a real mode imaginary. At ζ = 0 the longitudinal modes have their shift for that direction.", "Wavevectors q are in the reciprocal axes of the conventional cell.", "The remaining notes are on the crystal's structure and ground state.", "A real form can lie above another if it is made at high pressure or temperature. DFT can also misrank two forms, as r²SCAN puts rutile above anatase, and hcp Co above bcc.", "The gap in r²SCAN is typically 20 to 30% too narrow, by our tests."], "caution": "The crystal's structure or ground state is in some doubt; see the notes after the results.", "values": {"has_imaginary_modes": false, "highest_frequency_cm-1": 712, "optical_frequencies_at_gamma_cm-1": [120, 120, 138, 143, 146, 176, 190, 195, 211, 216, 231, 233, 254, 267, 269, 284, 294, 294, 315, 315, 334, 347, 360, 366, 386, 391, 392, 396, 421, 424, 434, 448, 449, 461, 461, 470, 479, 488, 512, 567, 568, 583, 586, 624, 635], "highest_longitudinal_frequency_at_gamma_cm-1": 712, "frequencies_at_zone_boundary_cm-1": {"q = (1/2, 0, 1/2)": [79, 79, 118, 118, 128, 128, 161, 161, 173, 173, 195, 195, 217, 217, 230, 230, 273, 273, 284, 284, 326, 326, 336, 336, 346, 346, 364, 364, 393, 393, 414, 414, 433, 433, 452, 452, 469, 469, 509, 509, 543, 543, 570, 570, 578, 578, 633, 633], "q = (0, 1/2, 0)": [84, 84, 92, 92, 144, 144, 168, 168, 185, 185, 199, 199, 223, 223, 240, 240, 267, 267, 299, 299, 313, 313, 332, 332, 349, 349, 378, 378, 388, 388, 421, 421, 427, 427, 446, 446, 454, 454, 469, 469, 562, 562, 574, 574, 582, 582, 675, 675], "q = (1/2, 0, 0)": [87, 95, 106, 118, 134, 161, 173, 176, 185, 190, 195, 200, 209, 239, 241, 241, 252, 272, 279, 293, 294, 313, 317, 350, 353, 363, 366, 376, 383, 390, 405, 415, 422, 437, 441, 450, 451, 454, 491, 508, 533, 536, 540, 573, 599, 609, 649, 693], "q = (0, 0, 1/2)": [91, 91, 110, 110, 148, 148, 173, 173, 185, 185, 200, 200, 223, 223, 244, 244, 263, 263, 299, 299, 319, 319, 327, 327, 340, 340, 372, 372, 402, 402, 410, 410, 424, 424, 444, 444, 456, 456, 504, 504, 530, 530, 561, 561, 600, 600, 668, 668], "q = (0, 1/2, 1/2)": [94, 94, 109, 109, 166, 166, 180, 180, 189, 189, 198, 198, 230, 230, 267, 267, 289, 289, 296, 296, 313, 313, 314, 314, 349, 349, 361, 361, 389, 389, 389, 389, 422, 422, 442, 442, 461, 461, 480, 480, 545, 545, 551, 551, 613, 613, 658, 658], "q = (1/2, 1/2, 0)": [96, 96, 128, 128, 159, 159, 178, 178, 190, 190, 204, 204, 230, 230, 257, 257, 279, 279, 289, 289, 310, 310, 324, 324, 337, 337, 369, 369, 388, 388, 395, 395, 428, 428, 440, 440, 462, 462, 472, 472, 542, 542, 555, 555, 609, 609, 665, 665], "q = (1/2, 1/2, 1/2)": [103, 103, 120, 120, 145, 145, 150, 150, 194, 194, 207, 207, 208, 208, 226, 226, 278, 278, 293, 293, 322, 322, 331, 331, 363, 363, 363, 363, 408, 408, 410, 410, 423, 423, 436, 436, 455, 455, 467, 467, 557, 557, 574, 574, 619, 619, 631, 631]}, "dispersion_cm-1": {"(ζ, 0, 0)": {"ζ = 0": [0, 0, 0, 120, 120, 138, 143, 147, 177, 190, 195, 211, 216, 231, 235, 254, 267, 269, 284, 294, 308, 315, 334, 347, 360, 360, 366, 386, 391, 392, 406, 421, 434, 443, 448, 449, 461, 470, 479, 488, 512, 535, 568, 583, 586, 609, 635, 699], "ζ = 1/4*": [44, 57, 110, 120, 137, 140, 155, 160, 166, 188, 193, 201, 215, 237, 238, 248, 261, 277, 277, 303, 311, 312, 316, 335, 357, 364, 371, 386, 389, 396, 405, 409, 419, 434, 446, 447, 459, 468, 489, 510, 519, 534, 555, 573, 580, 629, 635, 696], "ζ = 1/2": [87, 95, 106, 118, 134, 161, 173, 176, 185, 190, 195, 200, 209, 239, 241, 241, 252, 272, 279, 293, 294, 313, 317, 350, 353, 363, 366, 376, 383, 390, 405, 415, 422, 437, 441, 450, 451, 454, 491, 508, 533, 536, 540, 573, 599, 609, 649, 693]}, "(0, ζ, 0)": {"ζ = 0": [0, 0, 0, 120, 121, 138, 143, 146, 177, 190, 195, 211, 218, 233, 233, 254, 268, 269, 284, 294, 294, 315, 334, 347, 352, 366, 369, 386, 391, 396, 401, 421, 424, 436, 448, 461, 461, 464, 470, 479, 512, 567, 568, 576, 583, 624, 635, 693], "ζ = 1/4*": [47, 50, 91, 109, 120, 140, 162, 162, 180, 182, 193, 201, 227, 227, 235, 248, 257, 284, 286, 301, 308, 319, 321, 333, 352, 363, 370, 381, 395, 405, 408, 417, 425, 429, 431, 451, 464, 467, 469, 474, 540, 561, 570, 571, 580, 609, 653, 689], "ζ = 1/2": [84, 84, 92, 92, 144, 144, 168, 168, 185, 185, 199, 199, 223, 223, 240, 240, 267, 267, 299, 299, 313, 313, 332, 332, 349, 349, 378, 378, 388, 388, 421, 421, 427, 427, 446, 446, 454, 454, 469, 469, 562, 562, 574, 574, 582, 582, 675, 675]}, "(0, 0, ζ)": {"ζ = 0": [0, 0, 0, 120, 120, 138, 143, 154, 177, 190, 195, 211, 216, 231, 233, 254, 267, 269, 284, 294, 297, 315, 331, 347, 360, 366, 367, 386, 391, 392, 411, 421, 434, 447, 448, 449, 461, 470, 479, 488, 512, 537, 568, 583, 586, 609, 635, 688], "ζ = 1/4*": [54, 56, 99, 117, 131, 151, 153, 156, 174, 185, 202, 208, 223, 229, 233, 243, 266, 279, 285, 295, 301, 319, 334, 341, 346, 360, 364, 377, 393, 401, 415, 419, 424, 429, 436, 454, 459, 464, 492, 511, 512, 534, 567, 568, 583, 613, 647, 683], "ζ = 1/2": [91, 91, 110, 110, 148, 148, 173, 173, 185, 185, 200, 200, 223, 223, 244, 244, 263, 263, 299, 299, 319, 319, 327, 327, 340, 340, 372, 372, 402, 402, 410, 410, 424, 424, 444, 444, 456, 456, 504, 504, 530, 530, 561, 561, 600, 600, 668, 668]}}, "density_of_states": {"bin_width_cm-1": 40, "percent_of_modes": [0, 1, 5, 7, 9, 8, 6, 9, 8, 9, 10, 9, 2, 5, 5, 3, 3, 1]}, "mean_frequency_cm-1": 345, "mean_frequency_by_element_cm-1": {"Li": 395, "Y": 201, "O": 391}, "debye_temperature_of_the_mean_frequency_K": 661, "widest_gap_cm-1": 0, "zero_point_energy_meV_per_atom": 64.1, "vibrational_free_energy_meV_per_atom": {"50 K": 64, "100 K": 63, "200 K": 55, "298 K": 40, "600 K": -44, "1000 K": -211}, "vibrational_entropy_J_per_K_mol_atoms": {"50 K": 0.8, "100 K": 3.7, "200 K": 11.5, "298 K": 18.5, "600 K": 33.7, "1000 K": 45.9}, "isochoric_heat_capacity_J_per_K_mol_atoms": {"50 K": 2.1, "100 K": 7.1, "200 K": 15.4, "298 K": 19.5, "600 K": 23.3, "1000 K": 24.3}, "isochoric_specific_heat_at_298_K_J_per_g_K": 0.61, "mean_on_site_force_constant_N_per_m": {"Li": 74, "Y": 265, "O": 160}, "rms_displacement_along_one_axis_at_298_K_Å": {"Li": 0.129, "Y": 0.067, "O": 0.082}, "rms_displacement_along_one_axis_at_0_K_Å": {"Li": 0.089, "Y": 0.035, "O": 0.057}, "rms_displacement_by_axis_at_298_K_Å": {"Li": {"a": 0.146, "b": 0.101, "c": 0.168}, "Y": {"a": 0.068, "b": 0.067, "c": 0.067}, "O": {"a": 0.083, "b": 0.079, "c": 0.088}}}, "structure": {"cell": {"a": 6.2, "b": 6.099, "c": 6.31, "beta": 119.65}, "sites": [["Li", "4e", 0.203, 0.1596, 0.4259], ["Y", "4e", 0.2693, 0.6321, 0.5254], ["O", "4e", 0.0487, 0.6063, 0.7371], ["O", "4e", 0.4839, 0.1772, 0.1458]], "relaxed_in": "r²SCAN", "starting_structure": "a calculated one from the Materials Project"}, "ground_state": {"method": "r²SCAN", "program": "dft", "energy_above_hull_meV_per_atom": 15, "magnetic_order": "none"}, "notes_on_the_results": {"notes": ["The zone's boundary is listed only where a wave doubles the cell. The softest mode there has 74% of its kinetic energy on Y and 17% on O. Li moves furthest.", "The spectrum has no gap wider than 6 cm⁻¹.", "The remaining notes are on the crystal's structure and ground state.", "The crystal lies 15 meV per atom above another structure of this formula, one built by analogy with a form of LiDyO₂, in space group Pnma."]}, "run_times": {"this_property": ["r²SCAN single point, 25 runs (16 atoms, 4×4×4 k-mesh): 12 to 26 s each on 4 vCPUs (AMD EPYC), summing to 7.0 min.", "r²SCAN single point, 84 runs (32 atoms, 32 k-points): 8 to 25 s each on 16 vCPUs, summing to 17 min.", "r²SCAN DFPT permittivity and Born charges with their ground state (16 atoms, 48 k-points, further k-points of its own for the field's response): 17 s on 16 vCPUs (AMD EPYC).", "phonopy, phonon spectrum and thermal properties from given force constants (16 atoms): 4 s on 4 vCPUs (AMD EPYC).", "phonopy, phonon density of states from given force constants (16 atoms): 3 s on 4 vCPUs (AMD EPYC).", "phonopy, phonon dispersion from given force constants (16 atoms): 1 s on 4 vCPUs (AMD EPYC).", "Together these used 5.1 vCPU-hours."]}}